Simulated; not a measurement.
{"formula": "Eu2MgWO6", "space_group": "I4/m", "property": "magnetic ground state among collinear orders", "method": {"name": "r²SCAN", "program": "dft", "known_error": "On compounds whose moments are Eu's in our tests, it told rightly whether a magnet has a net moment or is an antiferromagnet in 40 of 65, gave a net moment to 25 of the 51 antiferromagnets, and gave moments to all 6 that have no magnetic order. Its competing phases and elements may have used any of our builds. Put on one zero, their energies agreed within 0.13 meV per atom in nine of ten, but about one magnetic run in fifty ended in another state."}, "notes": ["The moments are spins alone, and a site's is that within a sphere whose radius is about 0.4 of its atom's shortest bond.", "The values with spin–orbit coupling rest on a further run, with no atom moved and the spins started along c. All the others leave it out.", "r²SCAN can make the volume of a compound of divalent Eu 5% too small.", "r²SCAN puts europium's filled 4f states too high, so the real gap may be much wider than r²SCAN's.", "With spin–orbit coupling a gap in r²SCAN is usually too narrow, so it needn't be nearer the real one than the gap without."], "caution": "Some of these results are doubtful; see the notes after them.", "structure": {"cell": {"a": 5.526, "c": 7.971}, "sites": [["Eu", "4d", 0, 0.5, 0.25], ["Mg", "2a", 0, 0, 0], ["W", "2b", 0, 0, 0.5], ["O", "4e", 0, 0, 0.2569], ["O", "8h", 0.2087, 0.307, 0]], "relaxed_in": "r²SCAN", "starting_structure": "a calculated one from the Open Quantum Materials Database"}, "values": {"magnetic_order": "ferromagnetic", "kind_of_order_is_decided_in_this_method": true, "net_moment_μB_per_formula_unit": 14.0, "magnetisation_T": 1.34, "site_moments_μB": {"Eu": 6.65, "W": 0.16}, "with_spin_orbit": {"sizes_of_spin_moments_μB": {"Eu": 6.61, "W": 0.16}, "net_spin_moment_μB_per_formula_unit": 13.94}, "without_it_on_the_same_k_points": {"sizes_of_spin_moments_μB": {"Eu": 6.65, "W": 0.16}, "net_spin_moment_μB_per_formula_unit": 14.0}, "list_of_orders": [{"order": "parallel spins", "energy_meV_per_magnetic_atom": 0}, {"order": "spins opposed in none of the Eu–Eu pairs at 3.91 Å, half at 3.99 Å, none at 5.53 Å and half at 5.58 Å", "energy_meV_per_magnetic_atom": 3.3}, {"order": "spins opposed in all of the Eu–Eu pairs at 3.91 Å, all at 3.99 Å, none at 5.53 Å and none at 5.58 Å", "energy_meV_per_magnetic_atom": 5.6}, {"order": "spins opposed in none of the Eu–Eu pairs at 3.91 Å, all at 3.99 Å, none at 5.53 Å and all at 5.58 Å", "energy_meV_per_magnetic_atom": 6.3}]}, "ground_state": {"method": "r²SCAN", "program": "dft", "energy_above_hull_meV_per_atom": 5}, "notes_on_the_results": {"notes": ["By their coarse meshes of k-points, the list's energies can be several meV off.", "The crystal lies 5 meV per atom above another structure of this formula, one built by analogy with a form of Ca₂MgWO₆, in space group P2_1/c.", "The pairs that O bridges at over 140° are Eu–O–Eu at 5.53 Å (178°) and 5.58 Å (168°).", "This is the lowest state found from nine collinear starts. The list's distances and energies, per Eu, are from rougher runs with fewer k-points, on the structure relaxed from parallel spins. With the full k-points, and relaxed only where that promised a gain, the best other state of short period (spins opposed in all of the pairs at 3.91 Å, all at 3.99 Å, none at 5.53 Å and none at 5.58 Å) lies 5.6 meV per Eu higher. An order that turns over less often, as with two layers up and two down, or unevenly, as with one spin in four, lies closer to parallel spins, at +3.3 meV per Eu with the full k-points, but isn't counted as the best other state. The list leaves out further states, from +6.7 up."]}}